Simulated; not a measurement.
{"formula": "Fe5Ni4", "space_group": "I4/mmm", "property": "magnetic moments under pressure", "method": {"name": "r²SCAN, from cells of slightly less and more volume with the shape and atoms relaxed, at 0 K", "program": "dft", "known_error": "In our tests of r²SCAN on three strongly magnetic metals, the net moment's fall with pressure was within 12% of the measured one in two of them, but three times too small in YFe₂, and in 29 crystals whose d ln m/d ln V was 1 or more, another meta-GGA found no magnetic order in half, and typically differed by a factor of two in the rest."}, "notes": ["The remaining notes are on the crystal's structure and ground state.", "r²SCAN puts the magnetic metals Cr, Fe and Co too low in energy beside many of their compounds, so one that has been made can seem unstable, most of all where that element is among its competing phases.", "r²SCAN can give a metal moments that are too large, or that the real one lacks, and can choose the wrong order."], "structure": {"cell": {"a": 7.484, "c": 3.64}, "sites": [["Fe", "2a", 0, 0, 0], ["Fe", "8i", 0.3261, 0, 0], ["Ni", "8h", 0.3322, 0.3322, 0]], "relaxed_in": "r²SCAN", "starting_structure": "a calculated one from the Alexandria database"}, "values": {"log_moment_slope_with_log_volume": 0.54, "hydrostatic_bulk_modulus_GPa": 186}, "ground_state": {"method": "r²SCAN", "program": "dft", "energy_above_hull_meV_per_atom": 43, "magnetic_order": "ferromagnetic"}, "notes_on_the_results": {"notes": ["With 2% less and more volume (steps of 0.02 in ln V), and the shape and atoms relaxed, in the same magnetic order, the pressure changes by +3.95 and −3.49 GPa, which is a bulk modulus of 186 GPa. Each 1% of volume changes a by 0.36% and c by 0.28%.", "The integral of the spin density's size, which is 2.14 μB per atom, changes by −0.99% when squeezed and by +1.15% when stretched, so d ln m/d ln V is 0.54. The net moment changes by −0.139 and +0.176 μB per formula unit."]}, "run_times": {"this_property": ["r²SCAN relaxation in a fixed cell, 7 runs (9 atoms, 1,029 k-points, spin-polarised): from 17 s (1 step) to 25 s (3 steps) on 16 vCPUs (AMD EPYC), summing to 2.4 min."]}}